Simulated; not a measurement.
{"formula": "K2Ce(NO3)6", "space_group": "P2_1/c", "property": "electric field gradients and quadrupole couplings", "method": {"name": "r²SCAN", "program": "dft", "known_error": "In our tests on 74 crystals, 83 quadrupole couplings of various elements lay typically 10% from the measured ones, and within 25% four times in five, though small ones can be far off."}, "notes": ["The gradients are for atoms at rest. Vzz is the tensor's principal value of largest size. A coupling is the size of eQVzz/h, for the isotope's tabulated quadrupole moment Q (Stone, IAEA, INDC(NDS)-0833, 2021). A site's number counts its element's sites in the structure's order.", "Spin–orbit coupling is left out, which can move the gradients at and beside Ce. In our tests it moved some heavy elements' by next to nothing, and Bi's in Bi₂Se₃ by over half.", "The remaining notes are on the crystal's structure and ground state.", "The gap in r²SCAN is typically 20 to 30% too narrow, by our tests."], "caution": "Some of these results are doubtful; see the notes after them.", "values": {"sites": {"K": {"Vzz_1e21_V_per_m2": -1.21, "asymmetry": 0.81, "isotope": "39K", "quadrupole_coupling_size_MHz": 1.76, "highest_NQR_line_MHz": 0.969}, "Ce": {"Vzz_1e21_V_per_m2": -3.32, "asymmetry": 0.22}, "N1": {"Vzz_1e21_V_per_m2": 0.74, "asymmetry": 0.7, "Vzz_axis": "at 90° to its shortest bond (to O)", "isotope": "14N", "quadrupole_coupling_size_MHz": 0.366, "highest_NQR_line_MHz": 0.339}, "N2": {"Vzz_1e21_V_per_m2": 0.59, "asymmetry": 0.84, "Vzz_axis": "at 81° to its shortest bond (to O)", "isotope": "14N", "quadrupole_coupling_size_MHz": 0.293, "highest_NQR_line_MHz": 0.282}, "N3": {"Vzz_1e21_V_per_m2": 0.62, "asymmetry": 0.64, "Vzz_axis": "at 88° to its shortest bond (to O)", "isotope": "14N", "quadrupole_coupling_size_MHz": 0.304, "highest_NQR_line_MHz": 0.277}, "O1": {"Vzz_1e21_V_per_m2": 21.1, "asymmetry": 0.42, "isotope": "17O", "quadrupole_coupling_size_MHz": 13.1, "highest_NQR_line_MHz": 3.8}, "O2": {"Vzz_1e21_V_per_m2": 20.5, "asymmetry": 0.56, "isotope": "17O", "quadrupole_coupling_size_MHz": 12.7, "highest_NQR_line_MHz": 3.6}, "O3": {"Vzz_1e21_V_per_m2": -20.4, "asymmetry": 0.87, "isotope": "17O", "quadrupole_coupling_size_MHz": 12.6, "highest_NQR_line_MHz": 3.41}, "O4": {"Vzz_1e21_V_per_m2": 20.8, "asymmetry": 0.47, "isotope": "17O", "quadrupole_coupling_size_MHz": 12.9, "highest_NQR_line_MHz": 3.72}, "O5": {"Vzz_1e21_V_per_m2": 20.8, "asymmetry": 0.55, "isotope": "17O", "quadrupole_coupling_size_MHz": 12.9, "highest_NQR_line_MHz": 3.67}, "O6": {"Vzz_1e21_V_per_m2": 21.0, "asymmetry": 0.47, "isotope": "17O", "quadrupole_coupling_size_MHz": 13.0, "highest_NQR_line_MHz": 3.75}, "O7": {"Vzz_1e21_V_per_m2": 21.4, "asymmetry": 0.45, "isotope": "17O", "quadrupole_coupling_size_MHz": 13.2, "highest_NQR_line_MHz": 3.83}, "O8": {"Vzz_1e21_V_per_m2": -20.2, "asymmetry": 0.95, "isotope": "17O", "quadrupole_coupling_size_MHz": 12.5, "highest_NQR_line_MHz": 3.34}, "O9": {"Vzz_1e21_V_per_m2": -19.9, "asymmetry": 0.95, "isotope": "17O", "quadrupole_coupling_size_MHz": 12.3, "highest_NQR_line_MHz": 3.28}}}, "structure": {"cell": {"a": 8.348, "b": 6.717, "c": 14.871, "beta": 122.29}, "sites": [["K", "4e", 0.3882, 0.2174, 0.3407], ["Ce", "2a", 0, 0, 0], ["N", "4e", 0.1042, 0.7163, 0.8872], ["N", "4e", 0.221, 0.7316, 0.1864], ["N", "4e", 0.3319, 0.2442, 0.0479], ["O", "4e", 0.0171, 0.1449, 0.1604], ["O", "4e", 0.0453, 0.715, 0.122], ["O", "4e", 0.1493, 0.6054, 0.8406], ["O", "4e", 0.1729, 0.7044, 0.9865], ["O", "4e", 0.2418, 0.224, 0.5928], ["O", "4e", 0.2886, 0.0855, 0.9927], ["O", "4e", 0.2976, 0.6133, 0.6748], ["O", "4e", 0.3145, 0.6087, 0.2547], ["O", "4e", 0.4517, 0.1428, 0.5549]], "relaxed_in": "r²SCAN", "starting_structure": "a measured one from the Crystallography Open Database"}, "ground_state": {"method": "r²SCAN", "program": "dft", "energy_above_hull_meV_per_atom": 0, "magnetic_order": "none"}, "notes_on_the_results": {"notes": ["By Löwdin's projections, N1's p orbital along the axis of Vzz holds 0.98 electrons, and the two across it 1.06 each on average; N2's p orbital along the axis of Vzz holds 0.98 electrons, and the two across it 1.06 each on average; N3's p orbital along the axis of Vzz holds 0.98 electrons, and the two across it 1.07 each on average. These counts move charge from anions to cations, so they compare only between sites with like neighbours, and to about 0.03 electron. In our tests an imbalance of under 0.2 electron followed the gradient poorly.", "Where the asymmetry is near 1, Vzz's sign and axis say little."]}, "run_times": {"this_property": ["r²SCAN single point with electric field gradients (54 atoms, 60 k-points): 1.9 min on 16 vCPUs (AMD EPYC).", "r²SCAN single point (54 atoms, 60 k-points): 1.7 min on 16 vCPUs (AMD EPYC).", "Together these used 57 vCPU-minutes."]}}